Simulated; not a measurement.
{"formula": "CsAg5Te3", "space_group": "P4_2/mnm", "property": "relaxed structure and ground state", "method": {"name": "r²SCAN+D4", "program": "dft", "in_general": "The crystal is relaxed with density functional theory in a plane-wave PAW code, using r²SCAN+D4, with spin. That is r²SCAN, a meta-GGA functional, with the D4 correction for dispersion forces. DFT starts from a learned potential's guess (PET-MAD or PET-OMat) where that lies near the starting structure, and from the starting structure too where the guess goes far. A few collinear magnetic orders are tried wherever a moment survives, and the relaxation keeps the starting symmetry unless such an order lowers it. All this is at 0 K, for perfectly ordered crystals, without zero-point energy, spin–orbit coupling or a Hubbard U. D4 adds an attraction between pairs of atoms, whose strength goes by their elements, their numbers of neighbours and their estimated charges, and a term for triples. For many elements the pairs' strength can change abruptly with the number of neighbours, which put steps of up to 40 meV per atom in the energies of their measured crystals as we scaled the cells. Such steps turned up with Be, Na, Mg, K, Ca, Cr, Mn, Fe, Co, Ni, Rb, Sr, Tc, Ru, Pd, In, Sn, Cs, Ba, Eu, Re, Os, Tl and Pb, though seldom with some of them. Smaller ones, of up to about 7 meV per atom, also turned up with some of the other elements, most often Mo and W.", "caveats": ["Spin–orbit coupling, which is left out, may narrow or close this gap. In our tests on 257 tellurides, pooled over methods from PBE and r²SCAN to hybrids and G₀W₀, it took 0.2 eV off the gap in the median, and up to 0.6."]}, "notes": ["The dispersion term of r²SCAN+D4 can change abruptly with an atom's number of neighbours. As we scaled measured crystals' cells, this put steps of up to 5 meV per atom in the energies of some with Cs. We didn't check this crystal or its elements' references for such a step. One could make its cell and energy wrong."], "structure": {"cell": {"a": 14.679, "c": 4.564}, "sites": [["Cs", "4f", 0.111, 0.111, 0], ["Ag", "4g", 0.1805, 0.8195, 0], ["Ag", "8i", 0.0146, 0.3973, 0], ["Ag", "8i", 0.2107, 0.4152, 0], ["Te", "4f", 0.3989, 0.3989, 0], ["Te", "8i", 0.1757, 0.6144, 0]], "relaxed_in": "r²SCAN+D4", "starting_structure": "a measured one from the Crystallography Open Database", "before_relaxation": {"space_group": "P4_2/mnm", "cell": {"a": 14.672, "c": 4.601}, "sites": [["Cs", "4f", 0.1133, 0.1133, 0], ["Ag", "4g", 0.1762, 0.8238, 0], ["Ag", "8i", 0.0177, 0.3955, 0], ["Ag", "8i", 0.2142, 0.4184, 0], ["Te", "4f", 0.4003, 0.4003, 0], ["Te", "8i", 0.1721, 0.6154, 0]]}}, "values": {"volume_Å3_per_atom": 27.32, "density_g_per_cm3": 7.13, "formation_energy_eV_per_atom": -0.347, "band_gap_eV": 0.22, "least_direct_gap_eV": 0.22, "magnetic_order": "none"}, "measured": ["Measured at an unlisted temperature: a = 14.672 Å and c = 4.601 Å (Li et al., Journal of Alloys and Compounds, 1995; COD 1509919). The relaxed volume is 0.7% smaller. In the measured cell, the relaxed fractional coordinates put every atom within 0.09 Å of its measured place."], "notes_on_the_results": {"notes": ["Relaxed CsAg₅Te₃: space group P4_2/mnm, 36 atoms in the primitive cell, 27.32 Å³ per atom, 7.13 g/cm³", "Neighbours: Cs has 8 Te (4 at 3.86 and 4 at 3.87 Å) [CsTe₈ cube]. Ag1 has 4 Te (2 at 2.81 and 2 at 3.01 Å) and 4 Ag at 3.12 Å [AgTe₄ tetrahedron, angles 93 to 114°]. Ag2 has 3 Te (1 at 2.80 and 2 at 2.92 Å) and 8 Ag (1 at 2.89, 1 at 3.04 and 6 at 3.14 Å). Ag3 has 4 Te (1 at 2.77, 1 at 2.97 and 2 at 3.00 Å) and 5 Ag (1 at 2.89, 2 at 3.12 and 2 at 3.14 Å) [AgTe₄ tetrahedron, angles 99 to 116°]. Te1 has 4 Ag (2 at 2.77 and 2 at 2.81 Å) and 4 Cs at 3.86 Å [TeAg₄Cs₄ square antiprism]. Te2 has 7 Ag at 2.80 to 3.01 Å and 2 Cs at 3.87 Å.", "Formation energy: −0.347 eV per atom, from bcc Cs (space group Im-3m), fcc Ag (space group Fm-3m) and trigonal Te (space group P3_121).", "Magnetism: no moments survive from a start with parallel spins.", "Band gap (r²SCAN+D4): 0.22 eV, direct, at Γ. Spin–orbit coupling, which is left out, may narrow or close this gap. In our tests on 257 tellurides, pooled over methods from PBE and r²SCAN to hybrids and G₀W₀, it took 0.2 eV off the gap in the median, and up to 0.6."]}, "run_times": {"this_calculation": ["The learned potential PET-MAD, first guess at the structure, which DFT may not use (36 atoms): 12 s on 4 vCPUs (AMD EPYC).", "r²SCAN+D4 single point, 3 runs (36 atoms, 12 k-points): from 40 s (light settings) to 83 s (spin-polarised) on 4 vCPUs (AMD EPYC), summing to 3.3 min.", "r²SCAN+D4 single point, 2 runs (36 atoms): 22 s (40 k-points) and 26 s (48 k-points) on 16 vCPUs (AMD EPYC).", "r²SCAN+D4 relaxation (36 atoms, 20 k-points, 5 steps): 37 s on 16 vCPUs (AMD EPYC).", "r²SCAN+D4 single point with band energies, 2 runs (36 atoms, 32 k-points): 26 s (bands at 3 k-points) and 40 s (bands at 33 k-points) on 16 vCPUs.", "Together these used 54 vCPU-minutes."]}}